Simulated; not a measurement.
{"formula": "SmCuTeS", "space_group": "Pbca", "property": "refractive index and optical absorption", "method": {"name": "r²SCAN by independent particles, moved to HSE06's gap, without excitons, local fields, phonons or spin–orbit coupling", "program": "our DFT code", "known_error": "In our test on PbTe, whose gap spin–orbit coupling nearly closes, this method falsely made it a solar cell of 28% efficiency."}, "notes": ["The remaining notes are on the crystal's structure and ground state.", "Sm is calculated as trivalent, with its 4f electrons held in the core, so their moment and levels are left out. Its PAW file is pslibrary's, regenerated with an added f projector that was set by agreement with VASP.", "Sm's empty 4f level may really lie below the conduction band, and narrow the gap.", "The ground state's band edges weren't searched for again with spin–orbit coupling, so its gap with that may be too wide. The ground state's two gaps alone don't show whether spin–orbit coupling has inverted the bands.", "r²SCAN puts Cu's and Ag's filled d levels too high, so such a compound's gap is typically 0.6 to 1.1 eV too narrow, and can close.", "With spin–orbit coupling a gap in r²SCAN is usually too narrow, unless the bands are inverted, so it needn't be nearer the real one than the gap without.", "The ground state's values with spin–orbit coupling are our DFT code's without it, plus the changes that VASP finds in r²SCAN, since our DFT code can't add it with our PAW files that hold 4f electrons in the core."], "caution": "Some of these results are doubtful; see the notes after them.", "values": {"refractive_index_at_long_wavelengths": 3.21, "electronic_permittivity": 10.3, "refractive_index_at_589_nm": 3.65, "refractive_index_at_589_nm_by_polarisation": {"along a": 3.65, "along b": 3.58, "along c": 3.74}, "birefringence_at_long_wavelengths": 0.032, "birefringence_at_589_nm": 0.159, "abbe_number": null, "onset_of_direct_absorption_at_1_per_μm_eV": 0.94, "onset_above_band_gap_eV": 0.24, "onset_of_direct_absorption_at_10_per_μm_eV": 2.4, "direct_absorption_at_589_nm_per_μm": 5.0, "efficiency_of_an_ideal_solar_cell_0.5_μm_thick_by_direct_absorption_percent": 18.7}, "structure": {"cell": {"a": 7.576, "b": 12.706, "c": 7.554}, "sites": [["Sm", "8c", 0.2408, 0.0678, 0.0226], ["Cu", "8c", 0.0698, 0.2076, 0.6634], ["Te", "8c", 0.2253, 0.6956, 0.3865], ["S", "8c", 0.0023, 0.0382, 0.7401]], "relaxed_in": "r²SCAN", "starting_structure": "a measured one from the Crystallography Open Database"}, "ground_state": {"method": "r²SCAN", "program": "our DFT code", "energy_above_hull_meV_per_atom": 0, "magnetic_order_without_4f_moments": "none"}, "notes_on_the_results": {"notes": ["Spin–orbit coupling takes much of r²SCAN's gap, so this spectrum, which lacks it, may be far from the real one.", "Every transition is moved up by 0.45 eV, which makes the least direct gap 0.70 eV, as in HSE06. That is also its band gap.", "The transition across r²SCAN's least direct gap, at Γ, is forbidden or nearly so: its Kane energy 2|p|²/m is under 0.01 eV. The first transition at that point whose mean Kane energy is 1 eV or more lies 1.72 eV higher.", "Some polarisation reaches 1 per μm at 0.88 eV, and at 1.11 eV all of them do, a spread of 0.24 eV. By axis, it is first reached at 0.95 eV along a, 0.88 eV along b and 1.11 eV along c.", "Up to 8 eV, the mean ε₂, smoothed by 0.1 eV, has peaks of 13 at 3.9 eV and 9.1 at 6.2 eV.", "Light of 589 nm lies above the direct gap, so the index there is the real part of a complex one, which we haven't tested and which can change fast with the wavelength. The mean index rises by 0.5595 from 656 to 486 nm, for an Abbe number of 4.8, which doesn't count, since the crystal absorbs at or near those wavelengths.", "Sunlight (AM1.5G) offers 60.7 mA/cm² above the band gap of 0.70 eV, of which a film 500 nm thick on a mirror, with no reflection at its front, absorbs 48.5. With only the radiative loss of a perfect absorber with that gap, a film's efficiency would be 18.7%. That is as uncertain as the absorption near the edge.", "The shift exceeds the gap that it corrects, so the strength of the absorption near the edge is uncertain. If p, d or f levels of Te form a band edge, spin–orbit coupling mixes them, which can brighten a weak or forbidden transition, though not one that parity forbids, and can shrink the spread between polarisations. The 4f electrons of Sm are held in the core, so every transition from or to them is missing, and the real crystal can absorb light below these onsets.", "Spin–orbit coupling, which is left out, may take much of so narrow a gap or invert it, which would make this spectrum's edge false.", "The onsets share the error of HSE06's gap. We have no test on a narrow gap among heavy atoms with 4f electrons in the core, and in our tests on 56 compounds of Tl, Pb or Bi, HSE06 without spin–orbit coupling missed the measured gap by 0.5 eV on average, and was usually too wide.", "The remaining notes are on the crystal's structure and ground state.", "Learned potentials relaxed some other structures of this formula and put them higher, and DFT didn't calculate them, so one may still be lower."]}, "run_times": {"this_property": ["Our DFT code, HSE06 single point with band energies, 2 runs (32 atoms, 18 k-points): 6.8 min (bands at 4 k-points) and 12 min (bands at 2 k-points) on 32 vCPUs (AMD EPYC).", "Our DFT code, HSE06 single point (32 atoms, 18 k-points): 4.3 min on 32 vCPUs (AMD EPYC).", "Our DFT code, r²SCAN single point with independent-particle optics (32 atoms, 48 k-points, 24-point k-mesh for the optics, 383 bands, k·p interpolation between the k-points): 1.9 min on 16 vCPUs (Intel Xeon).", "Our DFT code, r²SCAN single point with independent-particle optics (32 atoms, 48 k-points, 1 k-point for the optics, 80 empty bands): 69 s on 16 vCPUs (Intel Xeon).", "Together these used 13 vCPU-hours."]}}